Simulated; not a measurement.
{"film": "amorphous In–Ga–Zn oxide (In:Ga:Zn = 1:1:2)", "defect": "one added H", "method": "Plane-wave PAW DFT in VASP 6.6.1, with the potentials In_d, Ga_d_GW, Zn, O and H, at 450 eV, in a periodic amorphous cell of about 72 metal atoms, made self-consistent at the one k-point (¼, ¼, ¼). Each run begins with a rough one in PBEsol, which in a charged cell gives a BRMIX warning, as it starts from neutral atoms. Every run is a single point at a structure that r²SCAN relaxed in our DFT code, in a cell that a learned potential had quenched. A defect's structure is a minimum from a search about one site. It needn't be the lowest there, nor its charge the stable one. The cell has one defect for about 100 O, and a uniform background cancels any charge. Its O are matched to the perfect film's by the least movement, which also names any vacant site, and a distance from the defect is from the nearest of that site and its H. r²SCAN and LAK are meta-GGAs, and HSE06 is a screened hybrid. A shift is a core electron's binding energy, as XPS sees it, less its element's mean in the perfect cell. An initial-state shift has no hole, and is that of the depth of r²SCAN's 1s level, for the metals too. A shift with the hole comes from the cost in total energy of taking an electron from one atom's O 1s, In 3d, Ga 2p or Zn 2p shell and out of the cell, while the valence electrons relax, without spin, and the atoms and the other core electrons are held. That cost less the 1s level's depth is set against its mean over eight O, or two atoms of that metal, drawn at random from the perfect cell, and the difference is added to the initial-state shift. A defect's cell is aligned with the perfect one on the levels of the half of the atoms that lie furthest from the defect. The atoms described are any hydroxyl's O, the nearest metal to any H on metal and, where electrons are trapped, the nearby metal or pair of metals whose spheres gain most s electrons in r²SCAN. Beside an H, those must also match the metals that hold the electrons in our DFT code. If that leaves no O or no metal, the most changed one is added, which is that within 4 Å whose 1s level the defect moves most, up or down. In, Ga and Zn count as bonded to O within 2.65, 2.35 and 2.5 Å, and to H within 2.45, 2.2 and 2.25, and H to O within 1.3.", "film's_making": "The film is modelled by 8 cubic, periodic and stoichiometric cells of 162 atoms, with no surface and no hydrogen of their own. A learned potential cooled each from a melt, at 30 K/ps from 1,900 to 700 K, at no pressure. Most compositions were cooled more slowly, but those like this one then tend to crystallise. r²SCAN relaxed the cells to zero pressure, though a cube keeps a shear stress of about 1 GPa, and aged them: it put a vacancy (neutral, and +2) or a proton at each O, or a hydride beside each metal atom, relaxed, undid that and relaxed again, and kept any form that was over 0.04 eV lower with no O–O or metal–metal bond. A wider search can still find lower ones. A sputtered or ALD film isn't made so, and its structure may differ.", "known_errors": "An initial-state shift can have the wrong sign beside a defect: in our first 450 or so defects, r²SCAN's hole added 0.4 to 1.0 eV at a hydroxyl, and took 0.3 to 1.0 eV from a metal with trapped electrons, 0.2 ± 0.1 from a hydride's metal and 0.1 ± 0.2 from an O beside a vacancy. Beside a charged defect that was alone, with no free carriers, the shifts would be roughly 0.2 eV higher for each positive charge and lower for each negative one, which can be 100% of them, and that isn't added. The few drawn atoms leave the zero of the shifts with a hole unsure by about 0.04 eV, or 8% of a shift of 0.5 eV. In five defects' cells, a cutoff of 600 eV or four k-points moved r²SCAN's shifts by at most 0.01 eV, or 2% of their mean size. Between gases, such shifts were within about 5% of those of PySCF with all electrons, though each metal had only two or three gases. No larger cell was tried, and no second code has repeated a film.", "lab_check": "Against hydroxyls' measured O 1s shifts in eight crystalline hydroxides and oxyhydroxides, r²SCAN's were 14% (0.16 eV) off on average, mostly too small, which passes our bar of 25%. LAK's and HSE06's were 12% off. In amorphous InGaZnO₄, ZnGa₂O₄ and ZnAl₂O₄, seven separations of O 1s from a metal's line, less the same in that metal's own oxide, were 92% (0.23 eV) off in r²SCAN, which misses that bar, though the sources themselves scatter by 0.1 to 0.3 eV. The shifts of metal–metal bonds in GaSe and InSe had the right sign and were 33% too small, but are too few for a test. No shift at a vacancy or a hydride was checked.", "series": "XPS shifts: added H atoms in amorphous In–Ga–Zn oxide (In:Ga:Zn = 1:1:2)", "cell": {"name": "cell 7, site 108", "atoms_with_no_defect": "In18 Ga18 Zn36 O90", "side_Å": 12.91, "film's_density_g/cm³": 5.67}, "charge": "−1", "hydrogen_is": "H on metal", "atoms_within_4_Å_of_the_defect_or_described_below,_by_their_numbers_in_this_cell,_xyz_in_Å": "H 162: 0.00 0.00 0.00; Zn 58: -0.30 1.10 1.13; Zn 67: -1.19 -1.49 -0.09; Ga 35: 1.36 -0.64 -2.05; O 108: 2.21 0.72 -1.16; Zn 52: 1.10 2.24 -0.81; O 106: -2.11 0.02 -1.57; O 154: 0.30 -2.11 -1.61; O 141: -0.14 -2.53 1.24; O 161: -0.03 0.06 2.83; O 111: -2.49 -0.75 1.38; Ga 21: 0.84 -1.54 2.42; O 72: -2.08 2.00 1.02; O 85: 0.53 2.90 0.99; Ga 18: -1.11 1.08 -2.74; O 121: -0.40 2.54 -1.91; O 101: 2.53 -1.11 1.92; O 90: 0.31 0.09 -3.42; In 13: -3.49 0.62 0.03; Ga 25: -1.78 -0.34 3.09; Zn 43: 0.66 -3.72 -0.04; O 88: -2.89 -2.60 -0.75", "about_this_form": ["A wider search in r²SCAN has since found a lower form at this site and charge.", "The perfect film here is a lower form of the cell, to which the search for this defect led, though the drawn atoms are the first form's.", "This form came from a search for H on metal, which usually isn't the lowest at this charge: in r²SCAN a hydroxyl beside a metal–metal bond is often lower."], "atoms": [{"line": "O 1s of atom 108", "is": "the most changed O within 4 Å", "neighbours_(and_how_many_O_each_metal_has)": "Ga at 1.83 Å (4 O), Zn at 1.91 Å (4 O), In at 2.31 Å (6 O)", "from_the_defect_Å": 2.6, "in_the_perfect_film": "Ga at 1.83 Å (4 O), Zn at 1.97 Å (4 O), Zn at 1.97 Å (4 O)", "moved_from_there_Å": 1.41, "initial-state_shift_in_r²SCAN_eV": -0.77, "of_which_the_change_from_the_perfect_film_eV": -0.5, "shift_with_the_hole_eV": {"r²SCAN": -0.8, "LAK": -0.78, "HSE06": -0.82}}, {"line": "Zn 2p of atom 58", "is": "the nearest metal to an H on metal", "neighbours": "O at 1.99, 2.00 and 2.01 Å; H at 1.60 Å; nearest metal Zn at 2.66 Å", "from_the_defect_Å": 1.6, "in_the_perfect_film": "O at 1.97, 1.97, 2.00 and 2.04 Å; nearest metal Zn at 2.61 Å", "moved_from_there_Å": 0.21, "initial-state_shift_in_r²SCAN_eV": 0.41, "of_which_the_change_from_the_perfect_film_eV": 0.32, "shift_with_the_hole_eV": {"r²SCAN": 0.03, "LAK": -0.01, "HSE06": 0.0}}], "other_atoms_within_4_Å": {"columns": "the atom (and its neighbours), its distance from the defect in Å, its initial-state shift in r²SCAN, and the change in that from the perfect film, in eV", "rows": ["Zn 67 (5 O and 1 H, was 4 O) 1.91 -0.20 -0.13", "Ga 35 (4 O) 2.54 -0.09 0.02", "Zn 52 (4 O) 2.62 -0.36 0.05", "O 106 (InGaZn2, was InGaZn) 2.63 0.04 -0.04", "O 154 (InGaZn2) 2.67 -0.28 -0.08", "O 141 (GaZn2) 2.82 -0.55 -0.20", "O 161 (Ga2Zn) 2.83 0.19 -0.17", "O 111 (InGaZn2) 2.94 -0.41 -0.17", "Ga 21 (4 O) 2.99 -0.20 -0.03", "O 72 (In2Zn2) 3.06 -0.29 -0.04", "O 85 (InZn3) 3.11 -0.08 0.09", "Ga 18 (4 O) 3.15 -0.04 0.03", "O 121 (GaZn2) 3.20 -0.27 0.10", "O 101 (GaZn2) 3.37 0.12 0.05", "O 90 (Ga2Zn) 3.44 -0.04 -0.05", "In 13 (6 O) 3.54 0.00 0.00", "Ga 25 (4 O) 3.58 -0.08 -0.06", "Zn 43 (5 O) 3.77 -0.39 -0.09", "O 88 (GaZn3) 3.96 0.04 -0.11"]}, "initial-state_shifts_in_r²SCAN_of_the_cell's_90_O": {"mean_change_from_the_perfect_film_of_the_12_within_4_Å_eV": -0.09, "greatest_eV": {"here": 0.76, "at_the_same_sites_in_the_perfect_film": 0.81}, "number_over_+0.8_eV": {"here": 0, "at_the_same_sites_in_the_perfect_film": 1}}, "rough_addition_to_the_shifts_beside_the_defect_if_it_were_alone,_with_no_background_or_free_carriers,_as_a_point_charge_in_the_film's_calculated_static_permittivity_eV": -0.22, "mean_seconds_for_one_hole_on_16_vCPUs,_with_the_last_two_starting_from_r²SCAN's_orbitals": {"the start in PBEsol": 235, "r²SCAN": 384, "LAK": 439, "HSE06": 2443}, "run_times": ["r²SCAN ground state, with core levels and field gradients, in VASP, 2 runs (162 to 163 atoms): 607 to 815 s each on 16 vCPUs (AMD EPYC, Intel Xeon).", "single points with a core hole in r²SCAN, then LAK, then HSE06, in VASP, 2 runs (163 atoms): 2,766 to 4,240 s each on 16 vCPUs (AMD EPYC, Intel Xeon).", "LAK ground state, with core levels and field gradients, in VASP (163 atoms): 640 s on 16 vCPUs (Intel Xeon).", "HSE06 ground state, with core levels and field gradients, in VASP (163 atoms): 3,616 s on 16 vCPUs (AMD EPYC)."]}